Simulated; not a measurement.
{"formula": "CoPa2SnO8", "space_group": "Cmmm", "property": "effective masses", "method": {"name": "r²SCAN+U without spin–orbit coupling or phonons, as the bare bands' conductivity masses, averaged over each edge's carriers at 300 K", "program": "The DFT code and BoltzTraP2 26.3.1"}, "notes": ["A carrier's mass is the harmonic mean over directions.", "The distance to the next band is the least at one k-point, among the states within 0.1 eV of the edge.", "The masses are averaged over magnetic domains.", "The moments are held in their order, which a real crystal may have lost at 300 K. Another order, even of nearly the same energy, can halve or double a heavy mass.", "Values are capped at 50 mₑ. A heavier mass is only rough, and the interpolation's noise can make it far too light.", "These masses can depend strongly on the U, and with the same U two codes differed by a quarter in one of our tests. Real carriers in such a crystal may hop as small polarons, which are left out.", "In reality an actinide's 5f bands are much changed by spin–orbit coupling and by correlation, which are left out, so the figures for any edge that is made of them are only a rough guide.", "The remaining notes are on the crystal's structure and ground state.", "Few compounds of Pa have been made, so a missing competing phase is likelier than usual.", "In our tests on oxides, the gap in r²SCAN with a U missed measured ones by 0.5 eV on average, and was about as often too wide as too narrow.", "With spin–orbit coupling a gap in r²SCAN+U is usually too narrow, so it needn't be nearer the real one than the gap without.", "r²SCAN+U can choose the wrong magnetic order, or give one to a crystal that really has none."], "caution": "Some of these results are doubtful; see the notes after them.", "structure": {"cell": {"a": 6.729, "b": 6.856, "c": 7.045}, "sites": [["Co", "2a", 0, 0, 0], ["Pa", "4l", 0, 0.5, 0.2465], ["Sn", "2d", 0, 0, 0.5], ["O", "4g", 0.3017, 0, 0], ["O", "4h", 0.3038, 0, 0.5], ["O", "8n", 0, 0.1909, 0.2681]], "relaxed_in": "r²SCAN+U (U = 2.3 eV on Co)", "starting_structure": "a calculated one from the Alexandria database"}, "values": {"electron_mass_mₑ": 11, "electron_masses_by_direction_mₑ": {"along c": 5.3, "along a": 15, "along b": "over 50"}, "electron_density_of_states_mass_mₑ": 13, "effective_density_of_conduction_states_at_300_K_per_cm3": 1.1e+21, "distance_to_the_next_conduction_band_of_its_spin_eV": 0.0, "hole_mass_mₑ": 6.2, "hole_masses_by_direction_mₑ": {"along b": 3.0, "along c": 13, "along a": 15}, "hole_density_of_states_mass_mₑ": 8.5, "effective_density_of_valence_states_at_300_K_per_cm3": 6.2e+20, "distance_to_the_next_valence_band_of_its_spin_eV": 0.0}, "ground_state": {"method": "r²SCAN+U", "program": "dft", "energy_above_hull_meV_per_atom": 66, "magnetic_order": "antiferromagnetic"}, "notes_on_the_results": {"notes": ["Electrons: 5.30 mₑ along c, 15.2 along a and 52 along b, with a harmonic mean of 11.0. Their density-of-states mass, with all bands and valleys, is 12.6 mₑ. At the edge's own wavevector, the next band of its spin lies 0.15 eV higher. Among the states within 0.1 eV of the edge, that vertical distance falls to zero.", "The magnetic cell is twice as large as the crystal's primitive cell. That folds the bands, so the next band can be the same one, brought from another wavevector.", "A check of the slopes at some points suggests that the interpolation makes the holes about 11% too heavy."], "on_the_method": {"known_error": "We have no test on magnets or on bands as narrow as its electrons' and holes', whose masses depend strongly on the functional and the U, and whose real carriers often hop as small polarons."}}, "run_times": {"this_property": ["r²SCAN+U single point with band energies, 6 runs (24 atoms, 128 k-points, spin-polarised): from 48 s (bands at 1 k-point) to 15 min (bands at 320 k-points) on 16 vCPUs (Intel Xeon), summing to 33 min.", "BoltzTraP2, band interpolation and Boltzmann transport (24 atoms, 30 bands, 571 irreducible k-points): 11 s on 4 vCPUs (Intel Xeon).", "Together these used 8.8 vCPU-hours."]}}